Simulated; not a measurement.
{"formula": "Ti3GaN", "space_group": "Cmcm", "property": "surface energy and work function", "of": {"face": "(0 1 0)", "termination": "half a plane of Ga, with 2 Ti at 1.35 Å beneath it as cut"}, "method": {"name": "r²SCAN on a slab", "program": "dft", "known_error": "In our r²SCAN tests, work functions were 0.2 eV too low on average and up to 0.7 (37 faces of 16 crystals), and five elements' mean surface energies within 21% of measurement; compounds' are untested."}, "notes": ["The surface stress is rough: in our test on one face of a metal, it went from 0.8 to 1.9 N/m with the mesh and the thickness.", "The cut leaves half of one plane on each side, and a face that ends in a whole plane can have very different values.", "The cut breaks 31.3 Ti–Ga (2.67 to 2.73 Å) and 15.7 Ti–Ti (3.13 Å) bonds per nm², for the two new faces together.", "The slab is bare and stoichiometric. A learned potential (PET-OMat) chose its cut and starting positions, from which r²SCAN relaxed it. A reconstruction may have been missed, and no other thickness was tried."], "values": {"surface_energy_J_per_m2": 2.33, "work_function_eV": 4.98, "tensile_surface_stress_averaged_over_directions_N_per_m": 2.1, "outer_atoms_move_out_from_slab_middle_A": {"Ga": 0.01}}, "structure": {"cell": {"a": 3.091, "b": 10.601, "c": 8.263}, "sites": [["Ti", "4c", 0, 0.0416, 0.25], ["Ti", "8f", 0, 0.3745, 0.0415], ["Ga", "4c", 0, 0.7472, 0.25], ["N", "4a", 0, 0, 0]], "relaxed_in": "r²SCAN", "starting_structure": "a calculated one, made by putting other elements into a structure from the Materials Project or the Crystallography Open Database and relaxing it with the learned potential PET-OMat", "slab": {"atoms": 30, "thickness_A": 15.9, "surface_cell": {"a": 3.09, "b": 8.26, "gamma": 90.0}}}, "ground_state": {"method": "r²SCAN", "program": "dft", "energy_above_hull_meV_per_atom": 0, "magnetic_order": "none"}, "notes_on_the_results": {"notes": ["Another cut of this face gives 2.42 J/m², as the mean of its two sides.", "Another cut of this face gives 2.35 J/m², as the mean of its two sides."]}, "run_times": {"this_property": ["The learned potential PET-OMat, first guess at the structure, which DFT may not use (10 atoms): 7 s on 4 vCPUs (AMD EPYC).", "The learned potential PET-OMat, screening and relaxations of candidate slabs, 3 runs (at most 112 atoms): from 47 s (1 face) to 2.8 min (14 faces) on 16 vCPUs, summing to 4.5 min.", "r²SCAN relaxation in a fixed cell, 5 runs (cell with vacuum): from 25 s (30 atoms, 60 k-points, 5 steps) to 88 s (60 atoms, 36 k-points, 5 steps) on 16 vCPUs (AMD EPYC), summing to 4.5 min.", "r²SCAN single point, 5 runs (cell with vacuum): from 30 s (30 atoms, 126 k-points) to 1.8 min (60 atoms, 72 k-points) on 16 vCPUs (AMD EPYC), summing to 5.0 min.", "r²SCAN single point, 3 runs (10 atoms): from 30 s (1,440 k-points) to 3.1 min (1,638 k-points) on 4 vCPUs, summing to 4.6 min.", "r²SCAN single point (20 atoms, 936 k-points): 39 s on 16 vCPUs (Intel Xeon).", "Together these used 4.2 vCPU-hours.", "These runs were for 5 cuts of its faces together."]}}